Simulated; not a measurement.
{"formula": "La2Ni4AlGe3", "space_group": "P-4m2", "property": "relaxed structure and formation energy", "method": {"name": "r²SCAN", "program": "dft", "known_error": "On alloys and other crystals with few anions or none in our tests, it missed measured formation enthalpies by 0.05 eV per atom and volumes by 1.5% on average. Its competing phases and elements may have used any of our builds. Put on one zero, their energies agreed within 0.13 meV per atom in nine of ten, but about one magnetic run in fifty ended in another state."}, "notes": ["A learned potential took the relaxation's first steps, and DFT finished it. No distortion of lower symmetry was looked for, except any that an order of spins or orbitals brings, so the crystal may be unstable against one.", "The hull is built from a list of measured and predicted phases of these elements, in the same method. Most of those were relaxed by a learned potential and then loosely by DFT, which in a few left the potential's cell as it was.", "In our tests the cohesive energies of 22 transition metals missed by 0.4 eV per atom on average, and a compound carries its elements' errors in proportion.", "The states at the Fermi level are averaged over about 0.1 eV.", "A label such as Ni1 counts that element's sites, in the structure's order.", "The formation energy is relative to double hcp La, ferromagnetic fcc Ni, fcc Al and diamond Ge.", "Our list of phases has no other structure of this formula, so none was compared."], "values": {"formation_energy_eV_per_atom": -0.689, "energy_above_hull_meV_per_atom": 28, "cohesive_energy_eV_per_atom": 4.86, "band_gap_eV": 0.0, "states_at_fermi_level_per_eV_per_atom": 0.68, "unenhanced_sommerfeld_coefficient_mJ_per_K2_per_mol_of_atoms": 1.61, "density_g_per_cm3": 7.35, "volume_Å3_per_atom": 17.11, "magnetic_order": "none", "dimensions_of_bonding": 3, "is_polar": false, "nearest_neighbours_Å": {"Ni–Ge": 2.41, "Ni–Al": 2.44, "La–Ni": 3.18}, "neighbours": {"La": "8 Ni (4 at 3.18 and 4 at 3.21 Å), 6 Ge (4 at 3.19 and 2 at 3.25 Å) and 2 Al at 3.25 Å [1 more Ge at 3.66 Å]", "Ni1 and Ni2": "4 Ge at 2.41 Å, 4 Ni at 2.94 Å and 4 La at 3.21 Å", "Ni3": "3 Ge at 2.44 Å, 2 Al at 2.44 Å and 4 La at 3.18 Å", "Al": "4 Ni at 2.44 Å, 4 Ge at 2.94 Å and 4 La at 3.25 Å [distorted cuboctahedron]", "Ge1": "4 Ni at 2.44 Å, 4 Al at 2.94 Å and 4 La at 3.25 Å [distorted cuboctahedron]", "Ge2": "5 Ni (4 at 2.41 and 1 at 2.44 Å) and 4 La at 3.19 Å [1 more La at 3.66 Å]"}, "shortest_distances_of_other_pairs_Å": {"Ge–Ge": 3.82}, "lowest_mixture_of_other_formulas": [{"formula": "La3Ni4Ge4", "space_group": "Immm", "share_of_atoms": 0.55, "formation_energy_eV_per_atom": -0.739, "structure_is_by_analogy": true}, {"formula": "LaNi2Ge2", "space_group": "I4/mmm", "share_of_atoms": 0.25, "formation_energy_eV_per_atom": -0.701, "structure_is_from": "the Materials Project"}, {"formula": "NiAl", "space_group": "Pm-3m", "share_of_atoms": 0.2, "formation_energy_eV_per_atom": -0.676, "structure_is_from": "the Materials Project"}], "energy_above_that_mixture_meV_per_atom": 28}, "structure": {"cell": {"a": 4.161, "c": 9.884}, "sites": [["La", "2g", 0, 0.5, 0.2468], ["Ni", "1a", 0, 0, 0], ["Ni", "1b", 0.5, 0.5, 0], ["Ni", "2g", 0, 0.5, 0.6299], ["Al", "1c", 0.5, 0.5, 0.5], ["Ge", "1d", 0, 0, 0.5], ["Ge", "2g", 0, 0.5, 0.8767]], "relaxed_in": "r²SCAN", "before_relaxation": {"source": "a calculated one from the Alexandria database", "space_group": "P-4m2", "cell": {"a": 4.192, "c": 9.899}, "sites": [["La", "2g", 0, 0.5, 0.2458], ["Ni", "1a", 0, 0, 0], ["Ni", "1b", 0.5, 0.5, 0], ["Ni", "2g", 0, 0.5, 0.6306], ["Al", "1c", 0.5, 0.5, 0.5], ["Ge", "1d", 0, 0, 0.5], ["Ge", "2g", 0, 0.5, 0.8761]]}}, "notes_on_the_results": {"notes": ["No lower state came from starting with parallel or opposed spins. The first, coarse run had moments, which died in the relaxation."]}, "run_times": {"relaxation_and_ground_state": ["The learned potential PET-OMat, first guess at the structure, which DFT may not use (10 atoms): 9 s on 4 vCPUs (AMD EPYC).", "r²SCAN single point, 10 runs: from 11 s (10 atoms, 196 k-points, light settings) to 72 s (20 atoms, 98 k-points, spin-polarised, light settings) on 4 vCPUs (AMD EPYC), summing to 4.2 min.", "r²SCAN single point, 2 runs (20 atoms, spin-polarised, light settings): 42 s (128 k-points) and 50 s (108 k-points) on 16 vCPUs (AMD EPYC).", "r²SCAN relaxation, 3 runs (10 atoms): from 21 s to 26 s (both of those: 256 k-points, spin-polarised, 5 steps) on 16 vCPUs (AMD EPYC), summing to 72 s.", "r²SCAN single point with band energies (10 atoms, 256 k-points, bands at 144 k-points): 10 s on 16 vCPUs (AMD EPYC).", "Together these used 64 vCPU-minutes."]}}